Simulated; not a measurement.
{"formula": "Ba7Al10", "space_group": "R-3m", "property": "relaxed structure and formation energy", "method": {"name": "r²SCAN", "program": "dft", "known_error": "On alloys and other crystals with few anions or none in our tests, it missed measured formation enthalpies by 0.05 eV per atom and volumes by 1.5% on average. Its competing phases and elements may have used any of our builds. Put on one zero, their energies agreed within 0.13 meV per atom in nine of ten, but about one magnetic run in fifty ended in another state."}, "notes": ["A learned potential took the relaxation's first steps, and DFT finished it. No distortion of lower symmetry was looked for, except any that an order of spins or orbitals brings, so the crystal may be unstable against one.", "The hull is built from a list of measured and predicted phases of these elements, in the same method. Most of those were relaxed by a learned potential and then loosely by DFT, which in a few left the potential's cell as it was.", "The states at the Fermi level are averaged over about 0.1 eV.", "A label such as Ba1 counts that element's sites, in the structure's order.", "Our list of phases has no other structure of this formula, so none was compared."], "caution": "Some of these results are doubtful; see the notes after them.", "structure": {"cell": {"a": 6.06, "c": 49.345}, "sites": [["Ba", "3a", 0, 0, 0], ["Ba", "6c", 0, 0, 0.1399], ["Ba", "6c", 0, 0, 0.3707], ["Ba", "6c", 0, 0, 0.4468], ["Al", "6c", 0, 0, 0.2168], ["Al", "6c", 0, 0, 0.2985], ["Al", "18h", 0.1576, 0.8424, 0.9247]], "relaxed_in": "r²SCAN", "before_relaxation": {"source": "a calculated one from the Materials Project", "space_group": "R-3m", "cell": {"a": 6.067, "c": 49.564}, "sites": [["Ba", "3a", 0, 0, 0], ["Ba", "6c", 0, 0, 0.1401], ["Ba", "6c", 0, 0, 0.3707], ["Ba", "6c", 0, 0, 0.4469], ["Al", "6c", 0, 0, 0.2168], ["Al", "6c", 0, 0, 0.2985], ["Al", "18h", 0.1586, 0.8414, 0.9247]]}}, "values": {"formation_energy_eV_per_atom": null, "energy_above_hull_meV_per_atom": 0, "cohesive_energy_eV_per_atom": 3.25, "band_gap_eV": 0.0, "states_at_fermi_level_per_eV_per_atom": 0.3, "unenhanced_sommerfeld_coefficient_mJ_per_K2_per_mol_of_atoms": 0.72, "density_g_per_cm3": 3.91, "volume_Å3_per_atom": 30.78, "magnetic_order": "ferromagnetic", "kind_of_order_is_decided_in_this_method": false, "net_moment_μB_per_formula_unit": 0.72, "dimensions_of_bonding": 3, "is_polar": false, "nearest_neighbours_Å": {"Al–Al": 2.72, "Ba–Al": 3.5}, "neighbours": {"Ba1": "12 Al (6 at 3.90 and 6 at 4.07 Å) and 6 Ba at 3.96 Å", "Ba2": "7 Al (3 at 3.59, 3 at 3.68 and 1 at 3.79 Å) and 6 Ba (3 at 3.73 and 3 at 4.38 Å)", "Ba3": "10 Al (3 at 3.50, 6 at 3.56 and 1 at 3.57 Å) and 4 Ba (1 at 3.76 and 3 at 3.96 Å)", "Ba4": "9 Al (3 at 3.50 and 6 at 3.57 Å) and 4 Ba (3 at 3.73 and 1 at 3.76 Å)", "Al1": "3 Al at 2.75 Å and 7 Ba (3 at 3.50, 3 at 3.68 and 1 at 3.79 Å)", "Al2": "3 Al at 2.72 Å and 7 Ba (3 at 3.50, 1 at 3.57 and 3 at 3.90 Å)", "Al3": "6 Al at 2.72 to 3.19 Å and 6 Ba (5 at 3.56 to 3.59 and 1 at 4.07 Å) [distorted icosahedron]"}, "lowest_mixture_of_other_formulas": null, "energy_above_that_mixture_meV_per_atom": null}, "notes_on_the_results": {"notes": ["The relaxed crystal is itself among the listed phases, one from the Materials Project, and the Materials Project or the COD lists a sample in its space group.", "The magnetic order is undecided, since a rougher run with opposed spins, which are slight within the atomic spheres, ended near or below parallel spins and wasn't followed up. DFT often gives a metal weak moments that the real one lacks, so this one's may not be real."]}, "run_times": {"relaxation_and_ground_state": ["r²SCAN single point, 4 runs (17 atoms): from 10 s (100 k-points, light settings) to 24 s (25 k-points, spin-polarised) on 4 vCPUs (AMD EPYC), summing to 60 s.", "r²SCAN single point, 9 runs: from 9 s (17 atoms, 169 k-points) to 30 s (34 atoms, 64 k-points, spin-polarised, light settings) on 16 vCPUs (AMD EPYC), summing to 2.6 min.", "r²SCAN relaxation (17 atoms, 100 k-points, 4 steps): 12 s on 16 vCPUs (AMD EPYC).", "r²SCAN single point with band energies (17 atoms, 169 k-points, bands at 59 k-points, spin-polarised): 33 s on 16 vCPUs (AMD EPYC).", "Together these used 58 vCPU-minutes."]}}